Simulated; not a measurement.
{"formula": "MgTe2O5", "space_group": "Pbcn", "property": "orbital make-up of the electronic states", "method": {"name": "r²SCAN, with Löwdin's projections of the states", "program": "our DFT code", "known_error": "In our tests on 61 crystals, our DFT code and VASP agreed within 0.05 eV on a centre and 1 point on a share nine times in ten, but another choice of orbitals often changes a share by 10 to 60% of itself, and typically moves a centre by 0.1 eV, or by 0.3 for an early metal's d and 0.7 for a metal's p."}, "notes": ["Our DFT code projects the states on free atoms' orbitals, made orthogonal by Löwdin's method, and our own script averages over energy, so counts and shares are approximate.", "A shell's centre is the mean energy of the middle 80% of its filled states, over all its element's atoms, and its marks are the means around their 10% and 90% points. Its count includes its share of the bonds, so a formally empty shell has one too.", "What a shell has below the lowest energy that is counted, as in the 2s bands of N, O and F, is left out, so its count can be short.", "Energies are from the valence-band top, and states are counted down to −12 eV, or −17 for Te 5s. A shell may have gaps between its marks, so its centre is a mean and needn't be a level. Weight in a distant band can pull a mark far out, and the centre too.", "The shares of the highest filled and the lowest empty state are means over any states that are degenerate with them. Those within 0.3 eV can differ, since a flatter band nearby can outweigh that state.", "The rest of the states lies in shells that aren't named, such as most elements' outer s, or in no orbital, as between the atoms. Most metals' empty p shells aren't projected on, so their neighbours' counts and shares take in part of that weight.", "These states are calculated without spin–orbit coupling, which would split Te 5p.", "The remaining notes are on the crystal's structure and ground state.", "The gap in r²SCAN is typically 20 to 30% too narrow, by our tests."], "structure": {"cell": {"a": 7.291, "b": 10.697, "c": 5.988}, "sites": [["Mg", "4c", 0, 0.0574, 0.25], ["Te", "8d", 0.1347, 0.3455, 0.009], ["O", "4c", 0, 0.4372, 0.25], ["O", "8d", 0.1485, 0.066, 0.5504], ["O", "8d", 0.1897, 0.2051, 0.1832]], "relaxed_in": "r²SCAN", "starting_structure": "a measured one from the Crystallography Open Database"}, "values": {"filled_shells": {"Te 5s": {"electrons_per_atom": 1.4, "centre_eV": -8.7, "lower_mark_eV": -11.4, "upper_mark_eV": -1.4}, "Te 5p": {"electrons_per_atom": 1.9, "centre_eV": -5.07, "lower_mark_eV": -7.3, "upper_mark_eV": -1.8}, "O 2p": {"electrons_per_atom": 5.1, "centre_eV": -3.48, "lower_mark_eV": -6.9, "upper_mark_eV": -1.7}}, "shares_within_0.3_eV_of_the_valence_band_top_percent": {"O 2p": 61, "Te 5s": 22, "Te 5p": 14, "the rest": 3}, "shares_within_0.3_eV_of_the_conduction_band_bottom_percent": {"Te 5p": 63, "O 2p": 19, "the rest": 18}, "shares_of_the_highest_filled_state_percent": {"O 2p": 61, "Te 5s": 23, "Te 5p": 13, "the rest": 3}, "shares_of_the_lowest_empty_state_percent": {"Te 5p": 65, "O 2p": 18, "the rest": 17}}, "ground_state": {"method": "r²SCAN", "program": "our DFT code", "energy_above_hull_meV_per_atom": 10, "magnetic_order": "none"}, "run_times": {"this_property": ["Our DFT code, r²SCAN single point with density of states (32 atoms, 60 k-points, 480-point k-mesh for the density of states): 63 s on 16 vCPUs (AMD EPYC)."]}}